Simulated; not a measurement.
{"material": "amorphous Zr₆₈P₁₉Si₈Pt₅", "nominal_atomic_percent": {"P": 19.0, "Pt": 5.0, "Si": 8.0, "Zr": 68.0}, "how_its_cells_were_made": "The learned potential PET-MAD-S 1.6 cooled 6 melts of about 100 atoms (starting temperature 2500 to 2800 K) at 28 to 31 K/ps, with its pressure corrected to DFT's, to 45% of their starting temperature, and then to 300 K in a few ps. VASP, in r²SCAN at one k-point, without spin, then relaxed each glass's atoms and volume at 0 K. So fast a quench leaves more disorder than a real glass has, and the composition may really crystallise or unmix.", "cell": "Number 3 of 6. One cell's values scatter about the glass's.", "atoms_in_the_cell": {"P": 18, "Pt": 5, "Si": 8, "Zr": 66}, "structure": {"method": "A learned potential's quench, relaxed in r²SCAN by VASP.", "cubic_cell_side_angstrom": 12.464, "positions_angstrom": {"P": [[6.68, 6.1, 0.93], [10.82, 7.28, 4.18], [6.66, 11.11, 5.13], [11.23, 11.61, 11.49], [4.22, 10.16, 7.91], [4.63, 8.98, 2.91], [6.41, 6.68, 6.42], [8.92, 3.23, 6.93], [2.37, 7.99, 6.04], [9.22, 12.07, 8.34], [2.65, 7.15, 1.16], [2.05, 4.3, 11.8], [6.71, 9.95, 10.38], [9.35, 3.86, 10.62], [5.86, 1.12, 7.88], [0.27, 10.37, 2.27], [6.14, 6.12, 10.07], [11.48, 6.44, 0.65]], "Pt": [[12.2, 3.55, 5.81], [6.11, 1.12, 0.96], [0.8, 5.34, 9.37], [6.25, 1.61, 3.89], [12.17, 8.09, 9.08]], "Si": [[4.55, 4.57, 3.91], [8.55, 5.22, 3.54], [10.05, 0.15, 4.31], [10.42, 6.8, 7.89], [10.94, 2.68, 1.4], [8.87, 10.03, 1.05], [1.26, 9.42, 10.48], [0.63, 0.38, 8.43]], "Zr": [[1.7, 0.96, 5.9], [4.29, 11.97, 5.87], [2.28, 9.91, 4.24], [1.84, 12.42, 2.73], [5.23, 3.4, 8.75], [10.37, 9.82, 3.39], [6.97, 4.24, 5.48], [8.96, 9.01, 8.91], [2.18, 3.58, 7.58], [6.15, 6.67, 3.55], [4.38, 2.52, 5.86], [11.83, 4.14, 11.73], [11.34, 4.91, 3.06], [1.99, 4.04, 4.54], [9.29, 7.4, 1.95], [9.15, 4.76, 0.79], [6.6, 3.57, 2.2], [4.14, 2.6, 11.59], [4.75, 7.52, 11.94], [4.06, 4.95, 1.13], [10.89, 1.26, 6.86], [10.34, 6.52, 10.67], [9.17, 10.69, 6.06], [4.96, 8.95, 5.67], [11.31, 9.19, 12.34], [1.37, 2.5, 10.0], [10.18, 5.23, 5.78], [7.8, 7.84, 11.64], [7.3, 9.41, 3.24], [8.59, 1.85, 12.44], [0.31, 7.77, 2.52], [6.77, 4.16, 11.43], [6.0, 10.32, 0.49], [12.32, 1.89, 3.66], [6.63, 11.15, 8.04], [3.05, 6.94, 3.66], [1.21, 12.02, 11.02], [5.89, 8.08, 8.62], [3.74, 2.2, 2.64], [11.03, 1.36, 10.24], [11.05, 12.37, 1.51], [0.63, 6.12, 6.81], [11.05, 3.99, 8.54], [7.93, 12.22, 2.58], [11.4, 10.7, 9.0], [3.97, 10.22, 10.49], [12.32, 11.45, 5.15], [3.69, 0.05, 0.16], [4.03, 5.72, 6.43], [6.07, 0.37, 10.72], [8.75, 11.47, 11.04], [8.54, 7.75, 5.52], [4.84, 11.59, 3.04], [3.48, 0.44, 8.7], [3.63, 5.36, 9.97], [1.21, 6.94, 11.58], [1.17, 2.07, 0.62], [8.09, 5.5, 8.45], [8.17, 1.99, 9.12], [1.71, 10.38, 7.55], [9.29, 2.61, 3.61], [2.75, 7.85, 8.67], [1.19, 4.97, 1.68], [7.78, 0.96, 6.02], [11.64, 8.7, 6.25], [2.6, 9.74, 0.98]]}}, "density": {"method": "The volume that VASP's r²SCAN gave after the learned potential's quench.", "known_error": "Against 31 measured amorphous metals it was 3% high on average, and its root-mean-square error in a change was 9%.", "g_per_cm3": 6.67}, "resistivity": {"method": "Calculated by the Kubo–Greenwood formula, in r²SCAN without spin, by our plane-wave PAW DFT code, at 500 eV on a shifted 3×3×3 mesh. The formula's delta function is broadened to a half-width of 0.1 eV at 1/e of its height. The conductivity is averaged over the axes. The structure is VASP's relaxed one, with no thermal motion, so the temperature enters only by the Fermi function. Spin–orbit coupling, localisation beyond the cell, and a real sample's impurities, voids and surfaces are left out.", "known_error": "It narrowly missed our bar on 93 measured amorphous metals with under 40% of Mn, Fe and Co. It was about 10% low on average, and the root-mean-square error of the logarithm was 26% (32% among films), against 53% for one constant. By a split made afterwards, the 71 that are based on transition metals give 21% against 28%, with 83% of clearly different pairs in the right order, where our bar is 85%. All ten that measure over 300 µΩ cm came out at 0.4 to 0.7 of that. Only one of the 93 held nitrogen, and none was a boride or phosphide of an early transition metal.", "at_300_k_microohm_cm": 205.0, "at_other_broadenings_microohm_cm": {"0.05 eV": 205.0, "0.2 eV": 201.0, "0.4 eV": 193.0}, "notes_on_the_results": {"cautions": ["The ten checked alloys that were calculated at over 200 µΩ cm came out at 0.5 to 1.4 of their measured values, and mostly too low."]}}, "density_of_states": {"method": "Our sums over the same levels, in r²SCAN without spin, by our plane-wave PAW DFT code, each broadened by exp(−x²/s²) with s = 0.15 eV, and counting both spins.", "known_error": "It wasn't checked against measurements. A measured Sommerfeld coefficient is larger than the bare one, by the electrons' coupling to vibrations and spins.", "at_the_fermi_level_per_ev_and_atom": 0.73}, "run_times": ["r²SCAN ground state and Kubo–Greenwood sums in our DFT code (97 atoms): 250 s on 16 vCPUs (AMD EPYC)."]}